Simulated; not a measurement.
{"film": "amorphous sp²-bonded BN", "guest": "Zn", "method": "Plane-wave PAW DFT in our DFT code, at Γ, in fixed periodic cells with one added atom of the guest. Many starts were proposed by a learned potential, and r²SCAN found every structure here, with a cutoff of 330 eV, coarse grids and a held total spin. Energies are single points at those structures, with a free spin and the program's search for lower electronic states, in r²SCAN, r²SCAN+rVV10 and PBEsol at 570 eV, and in HSE06 and DD-PBE0 at 510 eV. (The cutoffs are smooth, and the program's warnings quote their upper ends, 10% higher.) Another method may prefer another site, spin or path than r²SCAN's. DD-PBE0 is PBE0 with 1/ε∞ of exact exchange, here 0.27. A full shell with a wide gap was tested for a magnetic state only in r²SCAN. There is no spin–orbit coupling, and no thermal or zero-point term. A cell's highest filled and lowest empty Kohn–Sham levels are given where they lie at the guest, shifted for its images, which can put them outside the gap.", "cells": "The film is modelled by 5 periodic cells, with no surface, which were chosen from 12 for a low energy and a wide gap. Each was built from chosen groups, with no dangling bond, by Wooten, Winer and Weaire's bond switching on our own rough springs, at a chosen 2.1 g/cm³, so its chemistry is assumed, and a deposited film has more defects. The learned potential PET-MAD-S 1.6 then relaxed each, with or without a brief anneal, and kept whichever of 20 or more local disturbances lowered it, and r²SCAN+rVV10 relaxed it to zero stress. This record uses 3 of them.", "check_against_measurements": "We found no measured energy of solution or charge level to check these against. Ten ions' bonds in silica, two silicate glasses and As₂Se₃ were a mean of 3.7% from those in X-ray absorption, and mostly too long, which missed our mark of 3%. The measured ions have compensating charges nearby, which these lack, and six are in a glass of another composition.", "known_errors": "Cells scatter by a median 0.14 eV, and in 10 trials another seed's first search moved the stablest energy by a mean of 0.15 eV (each about 6% of a typical one), and at worst by 0.65 eV. In cells four times as large, 9 energies at charge +1 moved by a mean of 0.02 eV (about 1%), 16 at +2 by 0.10 eV (2%), and 10 at higher charges by 0.25 eV (5%), and at worst by 0.53 eV. About a tenth of charged sites have a potential that is centred away from the guest, and can be further off. VASP's r²SCAN, at the same structures, differed from 21 energies of solution by a mean of 0.04 eV (1.5%). A search twice as hard found a site over 0.1 eV lower for 16 of 81 charges, and ended that much higher for 3. Real films have rarer and deeper sites, and other defects, than a few small cells do, and their density may differ.", "film_alone": {"atoms_in_a_cell": {"B": 66, "N": 66}, "density_g_per_cm3": 2.14, "r²SCAN_permittivity_at_Γ_as_a_median_of_three_cells": {"static": 5.74, "optical": 3.69}, "gap_at_Γ_eV": {"r²SCAN": 2.53, "r²SCAN+rVV10": 2.5, "PBEsol": 1.99, "HSE06": 3.39, "DD-PBE0": 4.33}, "flaws_summed_over_these_cells": {"B with 4 bonds": 2}}, "definitions": "An energy of solution is that of moving one atom from its own crystal (hcp Zn, relaxed in each semilocal method on a dense mesh), or from the vacuum, to the lowest site found in a cell. Any electrons go to or from the middle of that method's gap. A real contact sets another Fermi level, and each eV higher adds the charge × 1 eV, so a negative energy needn't mean that the metal dissolves. A charge is the whole cell's, and needn't be the guest's oxidation state. Its images are corrected by Kumagai and Oba's scheme. Charges from 0 to +2 were tried. A learned potential relaxed over 100 starts in a cell, in its voids and its bonds, and at each charge r²SCAN relaxed the lowest few and some others. In cell 2 r²SCAN also started from low sites found there for Ga. The guest replaces no atom, so a slow reaction with the film could end lower. A charge has values only if r²SCAN leaves no loose electron, hole or spin in the film in at least half of the cells, though the film's own bonds may take up or give a pair of electrons. A level under 0 or over the gap lies in a band. Two of the film's atoms count as bonded up to 0.33 Å over their covalent radii's sum, unless both are Si, Ge, B or P and they share two or more N, O or C neighbours. A bond is listed as broken or made only if their distance also changes by over 0.5 Å, and a metal's contacts with metals, Si or Ge aren't listed.", "stablest_charge_at_mid-gap": {"r²SCAN": "0", "r²SCAN+rVV10": "0", "PBEsol": "0", "HSE06": "0", "DD-PBE0": "0"}, "mean_charge_levels_over_the_valence_edge_eV": {"r²SCAN": {"+2/0": 0.65}, "r²SCAN+rVV10": {"+2/0": 0.64}, "PBEsol": {"+2/0": 0.34}, "HSE06": {"+2/0": 1.27}, "DD-PBE0": {"+2/0": 1.76}}, "methods_agree_on": {"the_stablest_charge": true, "the_sign_from_its_crystal": true, "the_sign_from_the_free_atom": true}, "doubts": ["Some of these results are doubtful; see the notes after them."], "notes_on_the_results": {"doubts": ["No lower charge than the stablest was tried.", "At charge 0 in cell 2, the film ends 2.75 eV lower in r²SCAN once the guest is taken out again, and that gain isn't counted.", "At charge 0 in cell 3, the film ends 0.53 eV lower in r²SCAN once the guest is taken out again, and that gain isn't counted.", "At charge +1 in cell 2, the film ends 2.57 eV lower in r²SCAN once the guest is taken out again, and that gain isn't counted.", "At charge +1 in cell 3, the film ends 0.53 eV lower in r²SCAN once the guest is taken out again, and that gain isn't counted.", "At charge +2 in cell 1, the film ends 0.65 eV lower in r²SCAN once the guest is taken out again, and that gain isn't counted.", "At charge +2 in cell 2, the film ends 2.57 eV lower in r²SCAN once the guest is taken out again, and that gain isn't counted.", "At charge +2 in cell 3, the film ends 0.53 eV lower in r²SCAN once the guest is taken out again, and that gain isn't counted."]}, "run_times": ["the guest's starting places, by geometry alone, 3 runs: 12 s each on 4 vCPUs (AMD EPYC).", "relaxations with a learned potential, and not DFT, 18 runs (133 atoms): 6 to 34 s each on one shared H100.", "relaxations at each charge, in r²SCAN at the searches' cutoff, in our DFT code, 3 runs (133 atoms): 1,194 to 5,882 s each on 8 vCPUs (AMD EPYC, Intel Xeon).", "single points in r²SCAN, then r²SCAN+rVV10, then PBEsol, with the search for lower states, in our DFT code, 12 runs (132 to 133 atoms): 33 to 273 s each on 8 vCPUs (AMD EPYC, AMD EPYC 9755, Intel Xeon).", "single points in HSE06, then DD-PBE0, with the search for lower states, in our DFT code, 3 runs (132 atoms): 12 to 15 s each on one H200.", "relaxations of the film with the guest taken out, in r²SCAN at the searches' cutoff, in our DFT code, 8 runs (132 atoms): 62 to 764 s each on 4 vCPUs (AMD EPYC 9755, Intel Xeon).", "single points in r²SCAN, with the search for lower states, in our DFT code, 8 runs (132 atoms): 39 to 248 s each on 8 vCPUs (AMD EPYC 9755, Intel Xeon).", "single points in HSE06, then DD-PBE0, with the search for lower states, in our DFT code, 9 runs (133 atoms): 13 to 35 s each on one H100.", "relaxations at each charge, in r²SCAN at the searches' cutoff, in our DFT code, 5 runs (133 atoms): 85 to 674 s each on 4 vCPUs (AMD EPYC 9755, Intel Xeon).", "the free atom in r²SCAN, in our DFT code (1 atoms): 19 s on 8 vCPUs (AMD EPYC).", "the free atom in r²SCAN+rVV10, in our DFT code (1 atoms): 18 s on 8 vCPUs (AMD EPYC).", "the free atom in PBEsol, in our DFT code (1 atoms): 8 s on 8 vCPUs (AMD EPYC).", "the free atom in HSE06, in our DFT code (1 atoms): 29 s on 8 vCPUs (AMD EPYC).", "the free atom in DD-PBE0, in our DFT code (1 atoms): 71 s on 8 vCPUs (AMD EPYC).", "the guest's own crystal, relaxed in r²SCAN, in our DFT code (2 atoms): 11 s on 8 vCPUs (AMD EPYC).", "the guest's own crystal, relaxed in r²SCAN+rVV10, in our DFT code (2 atoms): 12 s on 8 vCPUs (AMD EPYC).", "the guest's own crystal, relaxed in PBEsol, in our DFT code (2 atoms): 8 s on 8 vCPUs (AMD EPYC)."]}